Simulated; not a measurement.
{"formula": "K2SrNp2O7", "space_group": "I4/mmm", "property": "magnetic ordering temperature, exchange couplings and magnons", "method": {"name": "r²SCAN+U (U = 1 eV on Np) fit to collinear orders' energies, with a classical Monte Carlo", "program": "The DFT code and UppASD 6.0.2", "known_error": "Our tests had too few crystals with such spins to give its error."}, "notes": ["These values belong to the calculated collinear order, which may well not be the real one, and another order would have others.", "The couplings are from the energies of collinear orders, with the relaxed crystal held. 13 runs were made, in cells of up to 24 atoms. The k-meshes have 24 to 64 points. The order's distortion, which is averaged out of the structure, is left out of these runs too. It lowers the calculated order, so the model can understate that order's stability and its ordering temperature.", "The Curie–Weiss temperature is much rougher than an ordering temperature, and can have the wrong sign where couplings compete.", "With the same couplings, quantum spins S would have mean-field and Curie–Weiss temperatures (S + 1)/S times as large as these classical ones.", "With a U the couplings and magnons may still be too strong. Classical spins order too low, which can hide that in the temperature.", "The remaining notes are on the crystal's structure and ground state.", "The ground state's moments on neptunium are the spins alone, without the orbital moments that spin–orbit coupling brings. The real moments on neptunium, and their order, may be quite different, or they may vanish.", "With spin–orbit coupling a gap in r²SCAN+U is usually too narrow, so it needn't be nearer the real one than the gap without.", "r²SCAN+U can choose the wrong magnetic order, or give one to a crystal that really has none."], "caution": "Some of these results are doubtful; see the notes after them.", "values": {"neel_temperature_K": null}, "structure": {"cell": {"a": 4.344, "c": 21.713}, "sites": [["K", "4e", 0, 0, 0.1906], ["Sr", "2a", 0, 0, 0], ["Np", "4e", 0, 0, 0.4025], ["O", "2b", 0, 0, 0.5], ["O", "4e", 0, 0, 0.3122], ["O", "8g", 0, 0.5, 0.0854]], "relaxed_in": "r²SCAN+U (U = 1 eV on Np)", "starting_structure": "a calculated one from the Alexandria database"}, "ground_state": {"method": "r²SCAN+U", "program": "dft", "energy_above_hull_meV_per_atom": 48, "magnetic_order": "antiferromagnetic"}, "notes_on_the_results": {"notes": ["Because of the f moments of Np, none of the figures below is given as a value.", "They are fitted to E = −Σ J e·e over pairs of unit vectors, so a positive J favours parallel spins. There are 6 couplings, out to 7.5 Å, which take in those of longer bonds. The fit misses the energies by 0.00 meV per spin, where those energies span 22 meV per spin. The spins are Np 2.0 μB, by the orders' net moments. Spin–orbit coupling is left out, and the functional describes the f moments of Np badly, so what follows may be far from the truth.", "The chief couplings in meV, each with the first atom's number of such neighbours and how their spins lie: Np–Np −14.0 (1 at 4.23 Å, opposed), +2.1 (4 at 4.34 Å, parallel), +0.20 (4 at 6.07 Å, opposed), +0.02 (4 at 6.14 Å, parallel), 0.00 (4 at 7.30 Å, opposed), +0.03 (4 at 7.46 Å, opposed).", "All of one atom's couplings add up to: Np +21.4 meV. In such a sum each counts as positive where it favours this order. In the model, parallel spins lie 13 meV per spin above this order, with the structure held.", "Cooled in UppASD, the model ends in another collinear order, 0.02 meV per spin below this order. That gain is 0.2% of the cooled state's energy. In that state the Np–Np pairs at 7.30 Å that are opposed in this order have a mean cosine of +1.00.", "In a classical Monte Carlo (UppASD) the cooled state orders at 25 K, against 83 K in mean field. That state isn't the collinear order that was calculated, but is nearly level with it and has no net moment either. In one direction its order has next to no stiffness, since its layers or chains are hardly coupled or since couplings cancel, and a lone layer or chain of such spins never quite orders. So the Monte Carlo's figure is only an estimate: the temperature at which the order spreads across the finite sample that was simulated, or across one of its layers. Whether and where the real crystal orders would depend on its anisotropy and on quantum fluctuations, which are left out. The Curie–Weiss temperature is −19 K for these classical spins.", "The remaining notes are on the crystal's structure and ground state.", "An order of the f orbitals strains the crystal by up to 0.3% and shifts atoms by up to 0.06 Å, which is averaged out in the structure that is given."]}, "run_times": {"this_property": ["r²SCAN+U single point, 9 runs (spin-polarised): from 2.6 min (12 atoms, 64 k-points) to 7.7 min (24 atoms, 24 k-points) on 4 vCPUs (Intel Xeon), summing to 44 min.", "r²SCAN+U single point, 4 runs (24 atoms, 36 k-points, spin-polarised): 33 s to 2.4 min each on 16 vCPUs, summing to 5.9 min.", "UppASD, classical Heisenberg Monte Carlo temperature scan with the model's ground state and spin waves (2 spins and 21 couplings per cell, supercells of some thousands of spins): 57 s on 16 vCPUs (AMD EPYC).", "Together these used 4.7 vCPU-hours."]}}